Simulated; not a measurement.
{"material": "amorphous C₅₆H₄₄ at 1.779 g/cm³", "nominal_atomic_percent": {"C": 56.0, "H": 44.0}, "how_its_cells_were_made": "Learned potentials (NEPs) cooled 6 melts of about 146 atoms (starting temperature 4000 K) at 8.8 to 140 K/ps, at the stated density. Of several coolings of each, the amorphous one of lowest energy was annealed by the learned potential PET-MAD. The amorphous ones were 6 from NEP89. VASP, in r²SCAN+rVV10 without spin, then relaxed each glass's atoms at 0 K. Springs hindered gas molecules from forming while it was hot. The density is an input. So fast a quench leaves far more dangling bonds than a real film has, and the composition may really crystallise or unmix.", "remarks": ["Some of these results are doubtful; see the notes after them."], "cell": "Number 3 of 6. One cell's values scatter about the glass's.", "atoms_in_the_cell": {"C": 81, "H": 64}, "structure": {"method": "A learned potential's quench, last relaxed in r²SCAN+rVV10 by our DFT code.", "cubic_cell_side_angstrom": 9.893, "positions_angstrom": {"C": [[0.34, 9.62, 5.08], [5.6, 2.94, 4.25], [4.6, 5.6, 4.91], [1.56, 0.16, 5.71], [9.49, 4.79, 8.67], [3.85, 4.46, 4.89], [2.17, 4.02, 6.7], [3.77, 9.06, 5.69], [4.78, 6.25, 9.73], [6.84, 7.28, 2.26], [7.62, 5.11, 3.11], [6.9, 4.54, 7.37], [1.74, 1.44, 6.09], [9.63, 8.49, 5.49], [3.17, 1.47, 1.23], [4.41, 3.49, 1.61], [4.27, 3.24, 4.31], [0.62, 2.3, 6.24], [5.9, 0.79, 1.38], [3.78, 0.97, 0.16], [7.04, 5.39, 8.53], [0.34, 6.06, 8.25], [5.49, 6.19, 3.94], [3.08, 7.19, 2.35], [9.04, 3.73, 1.62], [7.99, 8.22, 2.6], [9.36, 4.16, 7.3], [4.74, 7.97, 5.86], [1.74, 8.55, 0.95], [4.09, 6.61, 5.87], [6.12, 1.82, 3.56], [9.68, 6.71, 7.15], [5.68, 4.01, 7.03], [0.82, 5.68, 1.24], [6.62, 6.13, 3.2], [8.26, 0.43, 3.86], [8.13, 4.11, 6.71], [1.41, 4.96, 4.52], [3.92, 7.54, 9.88], [9.76, 0.5, 3.91], [5.34, 1.38, 2.51], [2.48, 9.01, 6.09], [4.03, 2.12, 2.26], [0.47, 0.01, 2.59], [5.97, 0.98, 8.89], [2.68, 7.36, 0.89], [7.22, 6.84, 0.91], [7.67, 1.19, 7.32], [0.43, 7.73, 6.51], [1.77, 7.98, 6.83], [5.46, 0.35, 7.67], [6.81, 7.61, 9.61], [0.5, 4.19, 1.04], [2.31, 7.4, 8.03], [6.04, 6.51, 8.87], [2.47, 4.49, 5.46], [0.28, 0.39, 0.21], [1.42, 8.87, 2.32], [1.15, 9.26, 9.82], [4.52, 3.81, 7.86], [3.17, 3.64, 7.69], [1.53, 6.47, 8.8], [8.16, 5.25, 9.28], [7.96, 8.3, 8.9], [7.93, 5.72, 0.75], [2.14, 8.01, 3.14], [7.71, 8.94, 3.91], [0.58, 3.93, 9.48], [8.06, 2.36, 9.49], [9.83, 0.67, 1.51], [8.21, 4.91, 1.91], [3.34, 2.33, 3.58], [8.28, 8.07, 5.04], [3.44, 7.95, 8.56], [1.95, 6.13, 0.33], [7.54, 1.56, 3.76], [6.44, 0.7, 6.58], [7.19, 1.53, 8.71], [5.22, 0.89, 0.19], [0.71, 3.54, 6.79], [8.06, 2.85, 0.85]], "H": [[7.83, 4.44, 3.92], [5.02, 4.12, 2.24], [8.3, 7.03, 4.71], [3.24, 0.65, 9.17], [0.52, 2.87, 9.26], [4.95, 3.3, 0.69], [6.94, 0.52, 1.37], [8.89, 7.77, 9.01], [2.07, 7.95, 4.21], [5.48, 9.17, 7.87], [1.07, 5.89, 2.27], [6.03, 1.49, 5.97], [9.55, 1.84, 6.1], [3.19, 6.15, 2.68], [1.35, 9.08, 8.78], [5.06, 5.85, 0.81], [2.7, 1.72, 6.51], [5.66, 3.39, 6.16], [2.75, 3.14, 8.55], [3.02, 6.71, 5.68], [8.08, 2.07, 6.85], [1.56, 4.21, 9.14], [4.13, 6.16, 6.86], [3.85, 8.79, 8.07], [4.44, 0.62, 7.43], [5.94, 7.9, 2.21], [5.7, 6.88, 7.9], [0.4, 4.84, 4.91], [2.1, 1.57, 1.31], [8.88, 2.63, 8.86], [5.49, 8.06, 5.09], [8.12, 2.47, 3.87], [8.92, 7.65, 2.66], [9.07, 1.4, 1.71], [5.31, 8.08, 6.78], [6.31, 3.61, 4.7], [1.48, 4.44, 3.56], [8.09, 8.91, 1.77], [6.12, 8.39, 0.0], [6.62, 9.03, 4.01], [7.21, 2.63, 1.49], [8.06, 3.65, 5.73], [9.72, 0.93, 9.28], [4.18, 5.51, 9.22], [5.02, 7.14, 3.72], [4.83, 3.55, 8.87], [4.49, 8.34, 0.43], [4.08, 7.64, 2.44], [9.24, 3.22, 2.57], [1.29, 3.61, 1.53], [8.69, 6.43, 6.84], [4.1, 0.05, 5.15], [9.86, 6.32, 1.02], [3.49, 4.03, 1.37], [8.09, 9.28, 9.34], [8.47, 0.45, 7.37], [7.75, 8.43, 7.84], [2.35, 2.75, 3.45], [3.21, 1.36, 4.06], [6.64, 9.76, 5.91], [2.69, 5.33, 0.32], [1.55, 6.02, 4.29], [7.61, 8.07, 5.91], [0.17, 1.54, 4.01]]}}, "density": {"method": "It's an input.", "g_per_cm3": 1.78}, "pressure": {"method": "The static pressure at that density, in r²SCAN+rVV10 by our DFT code.", "known_error": "It was within 1.5 GPa of VASP's in 19 films. It depends on the quench, and isn't a prediction of a deposited film's stress.", "gpa": 8.5}, "thermal_conductivity": {"method": "Calculated by the harmonic theory of Allen and Feldman, in r²SCAN+rVV10 without spin, by our plane-wave PAW DFT code. That relaxed the cell's atoms again at its volume, to 0.003 eV/Å, and found its force constants by perturbation theory, at 500 eV and the k-point (¼, ¼, ¼). They were interpolated to 4×4×4 wavevectors. The long-ranged forces of the Born charges are left out in this cell, where the filled and empty levels at that k-point, which may be a defect's, lie within 0.5 eV, and the levels there are smeared by 0.05 eV. A mode's diffusivity sums its couplings to the others by the heat flux, and we gave that sum's delta function a Gaussian's standard deviation of 2.5 meV, which is four spacings of the lower half of the modes. The modes have Bose–Einstein statistics, and the structure is frozen at every temperature. Anharmonicity, the long free paths of sound waves, any electrons' heat and a film's interfaces are left out.", "known_error": "It failed its check, and can read far too low. For 17 films of silicon nitride, silicon and carbon at room temperature, it gave a median 0.7 of the measured value, and 0.4 to 1.0 for eight in ten. It told them apart no better than one constant does. Hydrogenated silicon came out at a third of the measured value, and a bulk diamond-like carbon at under a tenth. Three carbon films read 0.8 to 1.5 at room temperature, and 0.4 to 0.9 at 100 K.", "at_300_k_w_per_m_k": 0.866, "along_x_y_and_z_at_300_k_w_per_m_k": [0.934, 0.802, 0.861], "by_temperature_w_per_m_k": {"100 K": 0.358, "150 K": 0.528, "200 K": 0.664, "250 K": 0.775, "300 K": 0.866, "400 K": 1.0, "500 K": 1.1, "600 K": 1.16}}, "notes_on_the_results": {"remarks": ["The cells together hold free molecules, which a real film might lose: 1 CH4."]}, "run_times": ["r²SCAN+rVV10 relaxation, perturbation theory and Allen–Feldman sums in our DFT code (145 atoms): 616 s on 16 vCPUs (AMD EPYC)."]}